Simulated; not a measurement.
{"formula": "CuCrSnTe4", "space_group": "Imma", "property": "orbital make-up of the electronic states", "method": {"name": "r²SCAN+rVV10, with Löwdin's projections of the states", "program": "our DFT code", "known_error": "In our tests on 61 crystals, our DFT code and VASP agreed within 0.05 eV on a centre and 1 point on a share nine times in ten, but another choice of orbitals often changes a share by 10 to 60% of itself, and typically moves a centre by 0.1 eV, or by 0.3 for an early metal's d and 0.7 for a metal's p."}, "notes": ["Our DFT code projects the states on free atoms' orbitals, made orthogonal by Löwdin's method, and our own script averages over energy, so counts and shares are approximate.", "A shell's centre is the mean energy of the middle 80% of its filled states, over all its element's atoms, and its marks are the means around their 10% and 90% points. Its count includes its share of the bonds, so a formally empty shell has one too.", "Energies are from the Fermi level, and states are counted down to −12 eV, or −17 for Cr 3d, Sn 5s, Sn 5p, Te 5s and Te 5p. A shell may have gaps between its marks, so its centre is a mean and needn't be a level. Weight in a distant band can pull a mark far out, and the centre too.", "Densities of states are of both spins, and are converged to about 5%, except beside narrow peaks and in dips. Those at the Fermi level are averaged over about 0.1 eV, so beside a steep edge they take in its tail.", "The rest of the states lies in shells that aren't named, such as most elements' outer s, or in no orbital, as between the atoms. Most metals' empty p shells aren't projected on, so their neighbours' counts and shares take in part of that weight.", "These states are calculated without spin–orbit coupling, which would split Sn 5p and Te 5p.", "The remaining notes are on the crystal's structure and ground state.", "r²SCAN+rVV10 can give a metal moments that are too large, or that the real one lacks, and can choose the wrong order."], "values": {"filled_shells": {"Cu 3d": {"electrons_per_atom": 9.8, "centre_eV": -2.39, "lower_mark_eV": -3.4, "upper_mark_eV": -1.2}, "Cr 3d": {"electrons_per_atom": 4.8, "centre_eV": -2.24, "lower_mark_eV": -4.0, "upper_mark_eV": -1.2}, "Sn 5s": {"electrons_per_atom": 1.5, "centre_eV": -7.59, "lower_mark_eV": -12.2, "upper_mark_eV": -3.1}, "Sn 5p": {"electrons_per_atom": 2.3, "centre_eV": null, "lower_mark_eV": null, "upper_mark_eV": -1.5}, "Te 5s": {"electrons_per_atom": 1.8, "centre_eV": -11.29, "lower_mark_eV": -12.3, "upper_mark_eV": -7.7}, "Te 5p": {"electrons_per_atom": 4.4, "centre_eV": -2.79, "lower_mark_eV": -5.2, "upper_mark_eV": -0.7}}, "states_at_the_fermi_level_per_eV_per_atom": 0.22, "mean_states_per_eV_per_atom_in_ranges_from_the_fermi_level": {"−1.5 to 0 eV": 0.66, "−0.3 to 0 eV": 0.48, "0 to 0.3 eV": 0.13, "0 to 1.5 eV": 0.34}, "shares_at_the_fermi_level_percent": {"Te 5p": 71, "Cu 3d": 12, "Sn 5s": 5, "Cr 3d": 5, "Sn 5p": 3, "Te 5s": 1, "the rest": 3}, "states_at_the_fermi_level_per_eV_per_atom_of_its_element": {"Cu 3d": 0.18, "Cr 3d": 0.076, "Sn 5s": 0.077, "Sn 5p": 0.045, "Te 5s": 0.004, "Te 5p": 0.27}}, "structure": {"cell": {"a": 8.113, "b": 8.165, "c": 11.554}, "sites": [["Cu", "4e", 0, 0.25, 0.6303], ["Cr", "4c", 0.25, 0.25, 0.25], ["Sn", "4a", 0, 0, 0], ["Te", "8h", 0, 0.0185, 0.2528], ["Te", "8i", 0.2419, 0.25, 0.4874]], "relaxed_in": "r²SCAN+rVV10", "starting_structure": "a calculated one, made by putting other elements into a structure from the Materials Project or the Crystallography Open Database and relaxing it with the learned potential PET-OMat"}, "ground_state": {"method": "r²SCAN+rVV10", "program": "our DFT code", "energy_above_hull_meV_per_atom": 25, "magnetic_order": "antiferromagnetic"}, "notes_on_the_results": {"notes": ["Part of Sn 5p lies far down, among the s bands, which pull its lower mark down to −11.6 eV, and can pull its centre too, which comes out at −4.78 eV, so neither is given as a value.", "Within 1.5 eV of the Fermi level the density of states, per eV and atom and averaged over about 0.1 eV, is highest (1.14) at the lower end of that range. Within 1.5 eV of the Fermi level it is lowest (0.11) at +0.20 eV.", "The remaining notes are on the crystal's structure and ground state.", "Spin–orbit coupling takes the ground state's density of states at the Fermi level from 0.22 to 0.15 per eV per atom."]}, "run_times": {"this_property": ["Our DFT code, r²SCAN+rVV10 single point with density of states (28 atoms, 6×6×6 k-mesh, 10×10×10 k-mesh for the density of states, spin-polarised): 11 min on 16 vCPUs (AMD EPYC)."]}}